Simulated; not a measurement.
{"series": "Loss of C2H4 from MH3(C2H4) as a neutral molecule, in the gas", "what_changes": "the central atom, M", "about": "These values are gathered from the members' own records, and the series may have further members that aren't given here. A pair of members is compared in the methods that have both. The methods disagree on it if two put it in opposite orders, each by more than any stated margin, and it's otherwise too close to tell if one is within that margin. Signs are counted likewise. A percentage is null where the mean size is within the margin. Agreement between methods doesn't show that they're right.", "quantities": [{"quantity": "the reaction's enthalpy at 298 K, in kJ/mol", "methods_and_checks": ["Single points, in Gaussian bases, on PBE0-D3(BJ) structures, with shared vibrational and spin–orbit terms. CCSD(T) is in a triple-zeta basis, with MP2's correction to quadruple zeta. A member may never have been made. The check that follows covers only the members that are marked as within it. On 25 measured binding enthalpies of neutral ligands (mostly CO on transition metals, and amines and ethers on group 13), ωB97M-V is off by a mean of 13 kJ/mol (12%), and misses the marks that were set beforehand."], "members": [{"member": "AlH3(C2H4)", "note": "It's within the check.", "ωB97M-V": 45.2, "PBE0-D3(BJ)": 52.1, "r²SCAN-D4": 53.0, "ωB97M(2)": 42.0, "CCSD(T)": 40.0}, {"member": "GaH3(C2H4)", "note": "It's within the check. In the lowest form found, C2H4 is only loosely held, over 1.3 times the sum of the covalent radii from the centre.", "ωB97M-V": 34.5, "PBE0-D3(BJ)": 39.5, "r²SCAN-D4": 42.8, "ωB97M(2)": 35.3, "CCSD(T)": 34.1}, {"member": "InH3(C2H4)", "note": "It's within the check.", "ωB97M-V": 33.1, "PBE0-D3(BJ)": 34.8, "r²SCAN-D4": 37.6, "ωB97M(2)": 33.7, "CCSD(T)": 32.2}], "agreement": {"margin": 4.0, "all methods": {"on_each_member's_sign": {"agree": 3, "disagree": 0}, "on_each_pair's_order": {"agree": 2, "disagree": 0, "too_close_to_tell": 1}}, "PBE0-D3(BJ) against ωB97M-V": {"on_each_member's_sign": {"agree": 3, "disagree": 0}, "on_each_pair's_order": {"agree": 2, "disagree": 0, "too_close_to_tell": 1}, "mean_difference": 4.53, "mean_absolute_difference_as_percent_of_the_mean_size": 12.1, "mean_absolute_difference_in_changes_between_members_as_percent_of_their_mean_size": 43.0}, "r²SCAN-D4 against ωB97M-V": {"on_each_member's_sign": {"agree": 3, "disagree": 0}, "on_each_pair's_order": {"agree": 2, "disagree": 0, "too_close_to_tell": 1}, "mean_difference": 6.87, "mean_absolute_difference_as_percent_of_the_mean_size": 18.3, "mean_absolute_difference_in_changes_between_members_as_percent_of_their_mean_size": 31.4}, "ωB97M(2) against ωB97M-V": {"on_each_member's_sign": {"agree": 3, "disagree": 0}, "on_each_pair's_order": {"agree": 2, "disagree": 0, "too_close_to_tell": 1}, "mean_difference": -0.6, "mean_absolute_difference_as_percent_of_the_mean_size": 4.1, "mean_absolute_difference_in_changes_between_members_as_percent_of_their_mean_size": 33.1}, "CCSD(T) against ωB97M-V": {"on_each_member's_sign": {"agree": 3, "disagree": 0}, "on_each_pair's_order": {"agree": 2, "disagree": 0, "too_close_to_tell": 1}, "mean_difference": -2.17, "mean_absolute_difference_as_percent_of_the_mean_size": 5.8, "mean_absolute_difference_in_changes_between_members_as_percent_of_their_mean_size": 39.7}}}]}